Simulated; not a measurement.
{"formula": "VRhIrGa", "space_group": "I-4m2", "property": "relaxed structure and formation energy", "method": {"name": "r²SCAN", "program": "dft", "known_error": "On magnetic metals in our tests, it missed measured formation enthalpies by 0.08 eV per atom and volumes by 2% on average. Its competing phases and elements may have used any of our builds. Put on one zero, their energies agreed within 0.13 meV per atom in nine of ten, but about one magnetic run in fifty ended in another state."}, "notes": ["A learned potential took the relaxation's first steps, and DFT finished it. No distortion of lower symmetry was looked for, except any that an order of spins or orbitals brings, so the crystal may be unstable against one.", "The values with spin–orbit coupling rest on a further run, with no atom moved and the spins started along c. All the others leave it out.", "The hull is built from a list of measured and predicted phases of these elements, in the same method. Most of those were relaxed by a learned potential and then loosely by DFT, which in a few left the potential's cell as it was.", "In our tests the cohesive energies of 22 transition metals missed by 0.4 eV per atom on average, and a compound carries its elements' errors in proportion.", "The states at the Fermi level are averaged over about 0.1 eV.", "The formation energy is relative to bcc V, fcc Rh, fcc Ir and α-Ga.", "Our list of phases has no other structure of this formula, so none was compared.", "r²SCAN can give a metal moments that are too large, or that the real one lacks, and can choose the wrong order."], "values": {"formation_energy_eV_per_atom": -0.598, "energy_above_hull_meV_per_atom": 68, "cohesive_energy_eV_per_atom": 5.62, "band_gap_eV": 0.0, "states_at_fermi_level_per_eV_per_atom": 0.54, "unenhanced_sommerfeld_coefficient_mJ_per_K2_per_mol_of_atoms": 1.28, "density_g_per_cm3": 12.6, "volume_Å3_per_atom": 13.7, "magnetic_order": "ferromagnetic", "kind_of_order_is_decided_in_this_method": true, "net_moment_μB_per_formula_unit": 0.46, "formation_energy_with_spin_orbit_eV_per_atom": -0.591, "band_gap_with_spin_orbit_eV": 0.0, "states_at_fermi_level_with_spin_orbit_per_eV_per_atom": 0.55, "dimensions_of_bonding": 3, "is_polar": false, "nearest_neighbours_Å": {"Rh–Ga": 2.64, "V–Ir": 2.64, "V–Rh": 2.64}, "neighbours": {"V": "4 Rh at 2.64 Å, 4 Ir at 2.64 Å and 4 Ga at 2.80 Å [cuboctahedron]", "Rh": "4 V at 2.64 Å, 4 Ga at 2.64 Å and 4 Ir at 2.80 Å [cuboctahedron]", "Ir": "4 V at 2.64 Å, 4 Ga at 2.64 Å and 4 Rh at 2.80 Å [cuboctahedron]", "Ga": "4 Rh at 2.64 Å, 4 Ir at 2.64 Å and 4 V at 2.80 Å [cuboctahedron]"}, "shortest_distances_of_other_pairs_Å": {"V–V": 3.96, "Rh–Rh": 3.96, "Ir–Ir": 3.96, "Ga–Ga": 3.96}, "lowest_mixture_of_other_formulas": [{"formula": "RhGa", "space_group": "Pm-3m", "share_of_atoms": 0.5, "formation_energy_eV_per_atom": -0.727, "structure_is_from": "the Materials Project"}, {"formula": "VIr", "space_group": "Cmmm", "share_of_atoms": 0.5, "formation_energy_eV_per_atom": -0.605, "structure_is_from": "the Materials Project"}], "energy_above_that_mixture_meV_per_atom": 68}, "structure": {"cell": {"a": 3.961, "c": 6.984}, "sites": [["V", "2a", 0, 0, 0], ["Rh", "2c", 0, 0.5, 0.25], ["Ir", "2d", 0, 0.5, 0.75], ["Ga", "2b", 0, 0, 0.5]], "relaxed_in": "r²SCAN", "before_relaxation": {"source": "a calculated one from the Alexandria database", "space_group": "I-4m2", "cell": {"a": 3.984, "c": 7.07}, "sites": [["V", "2a", 0, 0, 0], ["Rh", "2c", 0, 0.5, 0.25], ["Ir", "2d", 0, 0.5, 0.75], ["Ga", "2b", 0, 0, 0.5]]}}, "run_times": {"relaxation_and_ground_state": ["The learned potential PET-OMat, first guess at the structure, which DFT may not use (4 atoms): 8 s on 4 vCPUs (AMD EPYC).", "r²SCAN single point, 7 runs: from 5 s (4 atoms, 800 k-points, light settings) to 27 s (8 atoms, 432 k-points, spin-polarised, light settings) on 4 vCPUs (AMD EPYC), summing to 86 s.", "r²SCAN single point, 3 runs (8 atoms, spin-polarised): from 32 s (500 k-points, light settings) to 3.2 min (2,304 k-points) on 16 vCPUs, summing to 4.4 min.", "r²SCAN relaxation, 2 runs (4 atoms, 800 k-points, spin-polarised, 5 steps): 16 to 20 s each on 4 vCPUs (AMD EPYC).", "r²SCAN relaxation, 3 runs (spin-polarised): from 19 s (4 atoms, 3,888 k-points, 4 steps) to 36 s (4 atoms, 4,608 k-points, 4 steps) on 16 vCPUs, summing to 76 s.", "r²SCAN single point with band energies (8 atoms, 2,304 k-points, bands at 332 k-points, spin-polarised): 65 s on 16 vCPUs (AMD EPYC).", "r²SCAN single point with density of states (8 atoms, 216 k-points, 1,728-point k-mesh for the density of states, spin-polarised): 20 s on 16 vCPUs (AMD EPYC).", "r²SCAN+SOC single point with density of states (8 atoms, 216 k-points, 1,728-point k-mesh for the density of states): 3.6 min on 16 vCPUs (Intel Xeon).", "Together these used 3.0 vCPU-hours."]}}